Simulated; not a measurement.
{"material": "amorphous SiO₂/largely crystalline HfO₂ with an oxide layer of Sm, at 3.6×10¹⁴ cations/cm²", "family": "thinner and thicker dipole layers between amorphous silica and largely crystalline hafnia", "design": {"dopant": "Sm", "codopant": null, "share": 50, "cations": 4}, "added_cations_1e14_per_cm2": {"Sm": 3.63}, "method": "Learned potentials made this structure. NEP89 quenched the two films, and PET-MAD relaxed them, and then, with every mass set to 25 u, melted the middle of the stack at 5000 K, held it at 3200 K for 4.5 ps, cooled it to 1400 K in 9 ps and then to 100 K, and relaxed it. r²SCAN in our DFT code at 500 eV (PAW, Γ point, dipole correction) then relaxed it for up to 12 steps, towards 0.12 eV/Å. Atoms tagged 0 stayed where the potentials put them, and those tagged 2 moved as one body. The undoped stacks' and crystalline oxides' values were calculated beforehand in our DFT code, with the same PAW files. A threshold shift is the vacuum step of a blank, which is the same stack with a layer of HfO₂, less this stack's. The learned potential is poor for open 4f shells, so it melted Y in place of Sm, and only the DFT relaxation tells the two apart. There Sm is trivalent, with its 4f electrons held in the core, so their levels are left out of the gap. The blank's layer has as many cations as this one. What HSE06 adds to the blank is taken from a blank with eight. No cell was tested for whether bonds still join the silica to the hafnia.", "check_against_measurements": "At this dose the method failed its check. With La, Al and Y, mean shifts from the blank were 0.165 V off, where predicting no shift gives 0.166, though the three came out in the measured order. From the stack with no layer, which wasn't the check's zero, they were 0.05 V off. The measured values were interpolated or scaled from other doses, and the other elements and quantities are unchecked at this one. No measured shift was compared for Sm.", "limits": "There is no silicon channel, gate metal or fixed charge, and the layer was put at the interface by hand. The potentials have no explicit long-range electrostatics. PET-MAD's energies favour large dipoles more than r²SCAN's do, so it probably exaggerates differences between layers. The slab's free faces can set its gap. The melt's height is fixed by an assumed volume for each oxide, which the added thickness mostly repeats.", "note": "This is one small glass. Its step scatters from glass to glass by 0.6 to 1.2 V, depending on the layer, so only the mean of many is a prediction. A state's shares are as our DFT code divides it among the atoms, and another division would give other shares.", "caution": "Some of these results are doubtful; see the notes after them.", "zero_of_the_shifts": "The blank only adds HfO₂ to HfO₂, which should shift nothing, yet its vacuum step lies 0.21 ± 0.05 V from that of the stack with no layer, for an unknown cause. So the zero of these shifts is unsure by about that much, and those from the blank were mostly more negative than the measured ones.", "threshold_shift_of_all_cells_V": {"mean": -0.344, "standard_error": 0.074, "cells": 128, "mean_from_the_stack_with_no_layer": -0.13}, "r2SCAN": {"vacuum_step_hafnia_less_silica_eV": -1.022, "slab_gap_eV": 4.069, "highest_filled_state_shares": {"Si": 0.02, "O": 0.95, "Hf": 0.03, "Sm": 0.0}, "lowest_empty_state_shares": {"Si": 0.37, "O": 0.57, "Hf": 0.03, "Sm": 0.03}, "threshold_shift_V": 0.011, "largest_force_left_eV_per_angstrom": 0.489, "dopants": {"Sm": {"effective_coordination_number": 4.27, "oxygen_bond_angstrom": 2.263, "share_of_its_oxygens_on_Si": 0.67, "share_of_its_oxygens_on_Hf": 0.33}}, "Si_O_Si_bridges": 42, "oxygens_on_one_Si": 11, "O_O_bonds": 0}, "structure_from_the_learned_potentials": {"cell_angstrom": [10.5, 10.5, 28.0], "elements": "Si O Si Si Si O O O O Si O O Si O O O O O Si O O Si O O Si Si O Si O Si O O O O Si O O Si O Si O O O Si Si O Si Si Si O Si O O O Si O O O O O O O O Si O O O O O Si O O Hf O Hf O O O O O O Hf O O O Hf Hf O Hf O O Hf Hf Hf O O Hf O Hf O O Hf Hf Hf O Hf O O O Hf O O Hf Hf Hf O O O O O O Hf O O Hf O O O O O O O O O O Hf O O Hf Hf O O O O O Sm O Sm O Sm O Sm O O", "tags": "0000100111000100000111001101100111011011100001101100001110011011110010002212121222122121222221112111211221222211221221211221112222211111121111111111111111", "positions_angstrom": [[8.664, 9.329, 6.36], [10.185, 8.838, 6.299], [7.684, 6.596, 6.213], [7.259, 2.282, 8.639], [7.712, 8.78, 11.772], [2.057, 10.131, 6.281], [5.978, 1.662, 7.845], [2.771, 5.879, 11.77], [4.954, 7.385, 11.895], [2.781, 2.358, 9.284], [9.453, 3.037, 5.366], [3.985, 9.291, 7.756], [4.941, 5.082, 6.386], [10.218, 10.408, 9.81], [10.035, 4.465, 7.615], [1.264, 8.725, 8.345], [8.048, 9.364, 7.88], [1.68, 3.224, 8.412], [7.469, 8.053, 8.679], [3.507, 9.412, 12.664], [3.616, 7.3, 9.652], [2.572, 2.253, 12.52], [6.226, 5.941, 5.87], [8.746, 0.332, 5.75], [5.249, 4.327, 9.289], [4.031, 6.396, 10.986], [8.416, 2.32, 7.524], [9.111, 0.771, 10.73], [4.177, 3.148, 9.35], [5.539, 1.998, 6.299], [4.389, 0.881, 6.029], [9.455, 4.399, 12.792], [0.437, 7.949, 10.826], [7.868, 1.298, 9.823], [3.386, 0.126, 7.07], [2.507, 1.958, 10.863], [0.449, 4.975, 10.008], [2.026, 5.938, 6.234], [9.776, 1.988, 14.033], [4.826, 8.991, 11.862], [6.759, 3.694, 9.244], [6.88, 1.986, 5.377], [7.811, 8.13, 5.612], [4.512, 8.522, 9.057], [0.859, 4.606, 8.529], [9.804, 2.027, 11.434], [2.366, 9.821, 13.766], [1.22, 8.806, 6.723], [10.154, 2.922, 12.796], [5.109, 5.238, 10.596], [9.922, 4.499, 5.986], [8.8, 5.603, 5.591], [1.813, 5.718, 7.834], [5.887, 7.891, 8.539], [10.494, 8.104, 14.746], [1.272, 3.281, 12.727], [6.316, 9.46, 12.357], [4.932, 5.23, 7.99], [3.539, 5.602, 5.768], [0.055, 6.624, 14.071], [2.88, 9.281, 15.179], [0.9, 5.006, 5.47], [4.716, 9.537, 10.32], [0.454, 8.99, 9.698], [7.851, 8.383, 10.194], [8.644, 10.187, 11.917], [4.967, 3.49, 6.075], [1.839, 7.519, 5.98], [8.075, 7.434, 12.504], [8.409, 1.913, 5.952], [7.998, 6.759, 7.827], [3.024, 1.074, 8.314], [6.24, 5.324, 21.108], [7.352, 3.574, 20.818], [4.596, 0.123, 18.529], [10.073, 0.071, 20.62], [0.691, 3.596, 17.084], [7.683, 1.825, 22.632], [8.316, 3.567, 16.988], [4.874, 1.821, 22.584], [10.072, 3.567, 20.616], [3.576, 0.071, 22.207], [5.796, 3.421, 16.915], [2.104, 0.07, 20.815], [7.354, 0.076, 20.818], [2.14, 9.041, 17.027], [0.989, 1.821, 21.097], [5.972, 5.264, 18.887], [0.99, 8.821, 21.099], [2.432, 8.822, 22.629], [2.431, 1.824, 22.623], [8.828, 3.571, 22.205], [0.99, 5.32, 21.098], [9.714, 3.566, 18.475], [8.709, 1.746, 18.652], [5.871, 7.14, 17.023], [6.241, 8.825, 21.106], [5.977, 1.827, 18.93], [9.832, 7.15, 18.393], [0.865, 9.124, 13.759], [4.824, 0.074, 20.624], [4.507, 7.085, 18.493], [2.098, 5.195, 17.365], [8.828, 0.073, 22.207], [7.685, 5.322, 22.634], [1.976, 1.885, 17.444], [10.126, 1.822, 22.576], [4.875, 5.322, 22.582], [2.102, 7.071, 20.816], [6.238, 1.824, 21.107], [0.754, 0.226, 16.955], [3.402, 1.922, 18.919], [3.577, 7.07, 22.208], [3.574, 3.571, 22.207], [9.874, 0.05, 18.429], [10.071, 7.07, 20.616], [4.874, 8.821, 22.579], [3.496, 8.869, 18.596], [2.431, 5.321, 22.628], [5.985, 8.775, 19.002], [5.992, 10.453, 17.079], [8.83, 7.071, 22.207], [7.684, 8.827, 22.633], [0.694, 1.803, 18.999], [4.604, 3.527, 18.537], [3.451, 5.243, 18.806], [4.823, 7.072, 20.623], [10.126, 5.319, 22.573], [4.823, 3.571, 20.624], [2.103, 3.573, 20.811], [10.126, 8.816, 22.575], [6.916, 1.728, 15.087], [8.667, 8.821, 18.697], [6.806, 5.059, 15.085], [3.251, 0.364, 17.045], [7.173, 8.764, 17.344], [0.755, 5.571, 18.81], [7.352, 7.075, 20.823], [7.21, 1.763, 17.185], [7.184, 5.31, 17.182], [8.985, 8.693, 14.727], [8.393, 6.994, 16.834], [0.458, 7.906, 16.349], [0.724, 8.789, 18.855], [3.209, 3.544, 16.853], [5.488, 3.293, 14.722], [8.471, 0.044, 16.753], [0.691, 5.889, 11.862], [8.735, 5.377, 18.689], [8.57, 0.352, 14.459], [3.934, 2.812, 13.179], [8.432, 6.019, 13.984], [2.139, 0.894, 13.379], [2.918, 6.985, 17.017]]}, "structure_after_r2SCAN": {"cell_angstrom": [10.5, 10.5, 28.0], "elements": "Si O Si Si Si O O O O Si O O Si O O O O O Si O O Si O O Si Si O Si O Si O O O O Si O O Si O Si O O O Si Si O Si Si Si O Si O O O Si O O O O O O O O Si O O O O O Si O O Hf O Hf O O O O O O Hf O O O Hf Hf O Hf O O Hf Hf Hf O O Hf O Hf O O Hf Hf Hf O Hf O O O Hf O O Hf Hf Hf O O O O O O Hf O O Hf O O O O O O O O O O Hf O O Hf Hf O O O O O Sm O Sm O Sm O Sm O O", "tags": "0000100111000100000111001101100111011011100001101100001110011011110010002212121222122121222221112111211221222211221221211221112222211111121111111111111111", "positions_angstrom": [[8.664, 9.329, 6.36], [10.185, 8.838, 6.299], [7.684, 6.596, 6.213], [7.259, 2.282, 8.639], [7.839, 8.81, 11.765], [2.057, 10.131, 6.281], [5.978, 1.662, 7.845], [2.88, 5.964, 11.928], [5.041, 7.476, 11.874], [2.791, 2.378, 9.235], [9.453, 3.037, 5.366], [3.985, 9.291, 7.756], [4.941, 5.082, 6.386], [10.231, 10.521, 9.62], [10.035, 4.465, 7.615], [1.264, 8.725, 8.345], [8.048, 9.364, 7.88], [1.68, 3.224, 8.412], [7.469, 8.053, 8.679], [3.643, 9.581, 12.623], [3.604, 7.336, 9.7], [2.444, 2.338, 12.354], [6.226, 5.941, 5.87], [8.746, 0.332, 5.75], [5.255, 4.345, 9.296], [4.078, 6.463, 11.032], [8.416, 2.32, 7.524], [9.137, 0.821, 10.582], [4.182, 3.167, 9.363], [5.539, 1.998, 6.299], [4.389, 0.881, 6.029], [9.437, 4.554, 12.426], [0.372, 8.127, 10.813], [7.799, 1.274, 9.797], [3.386, 0.126, 7.07], [2.416, 1.966, 10.749], [0.508, 5.031, 10.004], [2.026, 5.938, 6.234], [9.545, 2.274, 13.767], [4.936, 9.085, 11.833], [6.761, 3.697, 9.248], [6.88, 1.986, 5.377], [7.811, 8.13, 5.612], [4.512, 8.522, 9.057], [0.859, 4.606, 8.529], [9.814, 2.132, 11.185], [2.367, 9.973, 13.57], [1.22, 8.806, 6.723], [10.09, 3.079, 12.508], [5.118, 5.286, 10.59], [9.922, 4.499, 5.986], [8.8, 5.603, 5.591], [1.813, 5.718, 7.834], [5.887, 7.891, 8.539], [10.394, 8.446, 14.556], [1.196, 3.403, 12.57], [6.436, 9.54, 12.35], [4.932, 5.23, 7.99], [3.539, 5.602, 5.768], [-0.117, 6.85, 14.208], [2.815, 9.794, 15.069], [0.9, 5.006, 5.47], [4.797, 9.57, 10.278], [0.447, 9.101, 9.644], [7.859, 8.338, 10.199], [8.721, 10.249, 11.751], [4.967, 3.49, 6.075], [1.839, 7.519, 5.98], [8.244, 7.511, 12.551], [8.409, 1.913, 5.952], [7.998, 6.759, 7.827], [3.024, 1.074, 8.314], [5.978, 6.167, 20.749], [7.09, 4.417, 20.458], [4.367, 0.962, 18.161], [9.811, 0.915, 20.261], [0.496, 4.4, 16.672], [7.42, 2.668, 22.272], [8.188, 4.522, 16.452], [4.611, 2.664, 22.224], [9.81, 4.41, 20.257], [3.314, 0.914, 21.848], [5.656, 4.263, 16.703], [1.842, 0.914, 20.456], [7.091, 0.919, 20.459], [1.893, 9.828, 16.817], [0.726, 2.664, 20.738], [5.672, 6.134, 18.562], [0.728, 9.664, 20.74], [2.17, 9.665, 22.27], [2.169, 2.667, 22.264], [8.566, 4.414, 21.846], [0.728, 6.163, 20.739], [9.507, 4.459, 18.061], [8.489, 2.651, 18.2], [5.604, 7.981, 16.713], [5.979, 9.668, 20.747], [5.737, 2.628, 18.581], [9.58, 7.971, 18.051], [1.046, 9.005, 13.502], [4.562, 0.917, 20.264], [4.24, 7.892, 18.167], [1.848, 6.023, 16.981], [8.565, 0.917, 21.847], [7.422, 6.165, 22.275], [1.729, 2.687, 17.062], [9.864, 2.665, 22.217], [4.612, 6.166, 22.223], [1.84, 7.914, 20.457], [5.976, 2.668, 20.748], [0.521, 1.0, 16.643], [3.141, 2.762, 18.529], [3.314, 7.913, 21.849], [3.312, 4.414, 21.848], [9.62, 0.892, 18.083], [9.809, 7.913, 20.257], [4.612, 9.664, 22.22], [3.25, 9.707, 18.318], [2.169, 6.164, 22.269], [5.713, 9.642, 18.664], [5.757, 11.3, 16.7], [8.568, 7.915, 21.848], [7.422, 9.671, 22.274], [0.454, 2.646, 18.622], [4.345, 4.349, 18.212], [3.154, 6.012, 18.454], [4.561, 7.915, 20.264], [9.864, 6.162, 22.214], [4.561, 4.415, 20.265], [1.841, 4.416, 20.452], [9.864, 9.66, 22.216], [6.644, 2.625, 14.763], [8.428, 9.662, 18.4], [6.357, 5.888, 14.838], [3.008, 1.166, 16.687], [6.927, 9.593, 17.071], [0.478, 6.32, 18.444], [7.09, 7.918, 20.464], [6.99, 2.623, 16.796], [6.872, 6.188, 16.868], [9.098, 9.349, 14.384], [8.109, 7.869, 16.562], [0.274, 8.456, 16.203], [0.467, 9.629, 18.544], [3.045, 4.373, 16.384], [4.962, 4.09, 14.519], [8.213, 0.799, 16.424], [0.692, 6.107, 11.865], [8.445, 6.192, 18.351], [8.069, 0.801, 14.1], [3.764, 2.954, 12.991], [8.385, 5.836, 13.955], [1.949, 0.962, 13.092], [2.72, 7.788, 16.758]]}, "notes_on_the_results": {"known_limit": "Where our DFT code holds a lanthanide's 4f shell in the core, it uses pslibrary's PAW files with an added f projector. That projector was set by agreement with VASP, so a repeat in VASP isn't wholly independent. "}, "run_times": ["melt and quench of 2 cells with the learned potential PET-MAD, 64 runs (154 atoms): 2,962 to 6,970 s each on 4 vCPUs (AMD EPYC).", "r²SCAN relaxation in our DFT code, 128 runs (154 atoms): 125 to 928 s each on 16 vCPUs (AMD EPYC, Intel Xeon).", "HSE06 single point in our DFT code, 4 runs (154 atoms): 391 to 704 s each on 16 vCPUs (AMD EPYC, Intel Xeon)."]}